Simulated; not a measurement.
{"formula": "NaLiCe2S4", "space_group": "Imma", "property": "effective masses", "method": {"name": "r²SCAN without spin–orbit coupling or phonons, as the bare bands' conductivity masses, averaged over each edge's carriers at 300 K", "program": "The DFT code and BoltzTraP2 26.3.1", "known_error": "We have no test on magnets or on bands as narrow as its holes', whose masses depend strongly on the functional, and whose real carriers often hop as small polarons."}, "notes": ["A carrier's mass is the harmonic mean over directions.", "The distance to the next band is the least at one k-point, among the states within 0.1 eV of the edge.", "A density-of-states mass is that of one band with both spins which would hold as many carriers.", "The moments are held in their order, which a real crystal may have lost at 300 K. Another order, even of nearly the same energy, can halve or double a heavy mass.", "Values are capped at 50 mₑ. A heavier mass is only rough, and the interpolation's noise can make it far too light.", "Coordinates of k are in the reciprocal axes of the conventional cell.", "The remaining notes are on the crystal's structure and ground state.", "r²SCAN leaves the 4f electron of trivalent Ce at the Fermi level, which can make an insulator a metal. A partly filled 4f shell has several states in r²SCAN, and a calculation can end in one that is up to 0.1 eV per atom above the lowest.", "Beside the open 4f shell of trivalent Ce, Eu or Yb, the gap in r²SCAN usually opens at the 4f levels, and was 4 to 8 times too narrow in our tests on five oxides.", "r²SCAN can choose the wrong magnetic order, or give one to a crystal that really has none."], "caution": "Some of these results are doubtful; see the notes after them.", "structure": {"cell": {"a": 8.141, "b": 8.198, "c": 11.563}, "sites": [["Na", "4c", 0.25, 0.25, 0.25], ["Li", "4a", 0, 0, 0], ["Ce", "4b", 0, 0, 0.5], ["Ce", "4d", 0.25, 0.25, 0.75], ["S", "8h", 0, 0.0075, 0.7479], ["S", "8i", 0.2471, 0.25, 0.5035]], "relaxed_in": "r²SCAN", "starting_structure": "a calculated one from the Alexandria database"}, "values": {"electron_mass_mₑ": 0.89, "electron_masses_by_direction_mₑ": {"along a": 0.87, "along b": 0.89, "along c": 0.9}, "electron_density_of_states_mass_mₑ": 0.77, "effective_density_of_conduction_states_at_300_K_per_cm3": 1.7e+19, "conduction_bottom_at": "Γ", "distance_to_the_next_conduction_band_of_its_spin_eV": 0.0, "distance_to_the_conduction_bottom_of_the_other_spin_eV": 0.21, "hole_mass_mₑ": "over 50", "hole_masses_by_direction_mₑ": {"along a": 33, "along c": "over 50", "along b": "over 50"}, "hole_density_of_states_mass_mₑ": 17, "effective_density_of_valence_states_at_300_K_per_cm3": 1.7e+21, "valence_top_at": "zone-boundary point k = (0, 0, 1)", "distance_to_the_next_valence_band_of_its_spin_eV": 0.0, "distance_to_the_valence_top_of_the_other_spin_eV": 2.15}, "ground_state": {"method": "r²SCAN", "program": "dft", "energy_above_hull_meV_per_atom": 35, "magnetic_order": "ferromagnetic", "kind_of_order_is_decided_in_this_method": false}, "notes_on_the_results": {"notes": ["The valence band comes within 0.02 eV of its top at Γ too.", "Holes, whose edge lies at the zone-boundary point k = (0, 0, 1): 32.7 mₑ along a, 260 along c and 280 along b, with a harmonic mean of 79. Their band comes within 0.02 eV of that edge at Γ, where the gap counts as direct. Their density-of-states mass, that of one band with both spins which would hold as many carriers as all their valleys do, is 16.9 mₑ. At the edge's own wavevector, the next band of its spin lies 0.11 eV lower. Among the states within 0.1 eV of the edge, that vertical distance falls to zero. The other spin's edge lies about 2.15 eV lower.", "The gap of these bands, 0.49 eV, is well under HSE06's, 2.28, so their edges may be other states than the real ones, or have other shapes.", "The conduction band may be cerium's 4f, which r²SCAN misplaces.", "The remaining notes are on the crystal's structure and ground state.", "The magnetic order is undecided, since the lowest states are too close to rank with confidence.", "The gap depends on the order: in r²SCAN and on the same k-points, another state, with opposed spins and no net moment, has a gap that is 0.08 eV wider."]}, "run_times": {"this_property": ["r²SCAN single point with band energies, 5 runs (16 atoms, 5×5×5 k-mesh, spin-polarised): from 1.9 min (bands at 27 k-points) to 4.3 min (bands at 320 k-points) on 16 vCPUs (Intel Xeon), summing to 13 min.", "BoltzTraP2, band interpolation and Boltzmann transport (16 atoms, 14 bands, 153 irreducible k-points): 6 s on 4 vCPUs (AMD EPYC).", "Together these used 3.5 vCPU-hours."]}}